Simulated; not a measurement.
{"formula": "BN", "space_group": "F-43m", "property": "a dopant's or impurity's charge states, levels and formation energy", "of": {"defect": "interstitial H"}, "series": ["Guests between the atoms in BN (F-43m)", "H between the atoms in different crystals"], "results": {"r²SCAN": {"method": {"name": "r²SCAN supercell at one k-point, searched from several starting structures in PBEsol, corrected for its size, and set against HSE06's band edges, with the energies of the states that are stable or nearly so from a larger supercell of 280 atoms", "program": "VASP 6.6.1 for the supercells and the alignment of the band edges, and our DFT code for the host's permittivities, gap in HSE06 and competing phases, with our own scripts for the search, the relaxations and the size correction", "known_error": "As it's run here, this method wasn't tested against measurement for this sort of defect. Formation energies were checked only for 8 interstitial 3d metals in Si, and were 0.43 eV (16%) from measured ones on average, and mostly too low.", "formation_energies": "They are VASP's, all lowered by 0.03 eV, which is our DFT code's difference from it on single points at a charge of +1, each with its own elements. That is because VASP's PAW files here are lighter."}, "values": {"host_band_gap_in_HSE06_eV": 5.79, "stable_charges": [1, 0, -1], "transition_levels": [{"charges": "+1/0", "above_valence_band_eV": 3.92, "below_conduction_band_eV": 1.87}, {"charges": "0/-1", "above_valence_band_eV": 4.14, "below_conduction_band_eV": 1.65}], "formation_energy_with_fermi_level_at_valence_band_top_eV": {"0": 5.91, "-1": 10.05}, "formation_energy_with_fermi_level_in_mid_gap_eV": 4.88, "growth_for_these_energies": {"favours_the_defect": "most", "chemical_potentials_from_elements_at_0_K_eV": {"H": -0.71}, "in_equilibrium_with": ["H₂ gas at 1000 K and 1 bar"]}, "unpaired_electrons": {"+1": 0, "0": 1, "-1": 0}, "capture_of_a_carrier": {"charge_before": 0, "captures": "hole", "zero_phonon_line_eV": 3.92, "relaxation_energy_eV": 0.66, "mean_phonon_energy_meV": null, "huang_rhys_factor": null, "classical_barrier_to_nonradiative_capture_eV": null, "emission_peak_if_radiative_eV": 3.26, "emission_width_at_300_K_eV": null}}, "bader_charges": {"method": "Bader's partition of r²SCAN's density in our DFT code, on VASP's structures and spins, in units of e. They are usually much smaller than formal charges.", "by_the_cell's_charge": {"+1": {"guest": 0.3, "nearest_neighbours": [{"element": "N", "count": 1, "mean_charge": -1.85, "in_the_perfect_crystal": -2.26}]}, "0": {"guest": 0.2, "nearest_neighbours": [{"element": "N", "count": 1, "mean_charge": -1.93, "in_the_perfect_crystal": -2.26}]}, "−1": {"guest": -0.61, "nearest_neighbours": [{"element": "B", "count": 4, "mean_charge": 2.22, "in_the_perfect_crystal": 2.26}]}}}, "second_code": {"method": "Our DFT code repeated the stable states in r²SCAN as single points on VASP's structures and spins, with its own PAW files and its own energies of the elements. It then searched each for a lower electronic state, with the spin free and the atoms held. The structures, the band edges, any change in a larger supercell and any hydrogen-like estimate are taken from the first calculation, so those aren't checked.", "levels_above_valence_band": {"(+1/0)": {"VASP_eV": 3.92, "dft_eV": 3.92, "difference_as_percent_of_the_gap": 0.1}, "(0/−1)": {"VASP_eV": 4.14, "dft_eV": 4.15, "difference_as_percent_of_the_gap": 0.2}}, "formation_energy_from_the_elements_in_mid_gap": {"VASP_eV": 4.2, "dft_eV": 4.17, "difference_as_percent": -0.7}, "search_by_charge": {"+1": "It found no state more than 0.05 eV lower.", "0": "It found no state more than 0.05 eV lower.", "−1": "It found no state more than 0.05 eV lower."}}, "g0w0": {"method": "Our DFT code ran G₀W₀ from r²SCAN, without spin–orbit coupling, on the host's own cell, with a k-mesh of 6×6×6, and on the defect's closed shells, with the supercell's 128 sites and one k-point. A closed shell's quasiparticle gives the level with the atoms held, and our own code corrects that for the cell's size, taking its charge as a point. VASP's energy of the relaxation that follows is added where an electron leaves, and subtracted where one arrives. A level that takes several electrons at once is the mean of its steps. These levels weren't converged in the cell's size or checked against measurements, and a d or f level can depend strongly on the functional from which G₀W₀ starts.", "host's_gap_eV": 6.64, "levels": {"(+1/0)": {"r²SCAN's_level_as_percent_of_HSE06's_gap": 68, "G₀W₀'s_level_above_its_valence_band_eV": 4.47, "as_percent_of_its_gap": 67, "steps": [{"from_charge": 1, "to_charge": 0, "G₀W₀'s_level_with_the_atoms_held_eV": 5.81, "r²SCAN's_relaxation_energy_eV": 1.33, "change_in_a_larger_supercell_eV": -0.01}]}, "(0/−1)": {"r²SCAN's_level_as_percent_of_HSE06's_gap": 72, "G₀W₀'s_level_above_its_valence_band_eV": 4.48, "as_percent_of_its_gap": 67, "steps": [{"from_charge": -1, "to_charge": 0, "G₀W₀'s_level_with_the_atoms_held_eV": 3.02, "r²SCAN's_relaxation_energy_eV": 1.48, "change_in_a_larger_supercell_eV": -0.02}]}}}}, "HSE06": {"method": {"name": "HSE06 supercell at one k-point, with the atoms relaxed from where r²SCAN left them after a search in PBEsol, and corrected for its size, with r²SCAN's changes of energy in a larger supercell of 280 atoms", "program": "Our DFT code, after the semilocal runs in VASP 6.6.1, with our own scripts for the search, the relaxations and the size correction", "known_error": "As it's run here, this method wasn't tested against measurement for this sort of defect."}, "values": {"host_band_gap_eV": 5.79, "stable_charges": [1, 0, -1], "transition_levels": [{"charges": "+1/0", "above_valence_band_eV": 3.92, "below_conduction_band_eV": 1.87}, {"charges": "0/-1", "above_valence_band_eV": 3.93, "below_conduction_band_eV": 1.86}], "capture_of_a_carrier": {"charge_before": 0, "captures": "hole", "zero_phonon_line_eV": 3.92, "relaxation_energy_eV": 0.71, "mean_phonon_energy_meV": null, "huang_rhys_factor": null, "classical_barrier_to_nonradiative_capture_eV": null, "emission_peak_if_radiative_eV": 3.21, "emission_width_at_300_K_eV": null}}}, "DD-RSH-CAM": {"method": {"name": "DD-RSH-CAM supercell at one k-point, with the atoms relaxed from where r²SCAN left them after a search in PBEsol, and corrected for its size, with r²SCAN's changes of energy in a larger supercell of 280 atoms", "program": "Our DFT code, after the semilocal runs in VASP 6.6.1, with our own scripts for the search, the relaxations and the size correction", "known_error": "As it's run here, this method wasn't tested against measurement for this sort of defect."}, "values": {"host_band_gap_eV": 6.54, "stable_charges": [1, -1], "further_charges_may_be_stable": true, "transition_levels": [{"charges": "+1/-1", "above_valence_band_eV": 4.44, "below_conduction_band_eV": 2.1}]}}}, "formation_energy_from_the_elements_in_mid_gap": {"about": "The guest comes from its element at 0 K, and any atom that it replaces returns to its own, so no compound limits their chemical potentials. The Fermi level is in the middle of HSE06's gap, and each method has its own lowest charge there. The elements have r²SCAN's structures and magnetic orders in each method, but for weak moments and moves worth under 0.05 eV, and any change that r²SCAN found in a larger supercell is added in each. Unless it's noted otherwise, the r²SCAN and rev-vdW-DF2 values are VASP's, shifted by our DFT code's difference from it on single points in r²SCAN. The HSE06 value comes from the same code and supercells as its levels, with no dispersion forces. The rev-vdW-DF2 value comes from single points in VASP on r²SCAN's structures and spins, at each charge within 0.5 eV of the lowest in r²SCAN. HSE06's and rev-vdW-DF2's formation energies haven't been checked against measurements.", "r²SCAN": {"program": "VASP, shifted towards our DFT code", "charge": 1, "energy_eV": 4.17}, "HSE06": {"program": "our DFT code", "charge": 1, "energy_eV": 4.22, "by_charge_with_fermi_level_at_valence_band_top_eV": {"+1": 1.33, "0": 5.24, "−1": 9.18}}, "rev-vdW-DF2": {"program": "VASP, shifted towards our DFT code", "charge": 1, "energy_eV": 4.28}, "agreement": {"on_the_sign": "they agree", "spread_eV": 0.11, "spread_as_percent_of_the_mean_size": 3}}, "explaining_quantities": {"about": "These are for the first supercell, and the charges that came out stable, except those whose energy is only an estimate. Each functional relaxes from the last one's structure, and stops once it's predicted to gain under 8 meV more (16 in r²SCAN, after its first step), so distances may be a few hundredths of an Å off its own minimum, or still the last one's. One k-point can split bonds that should be equal, by as much as 6% for a soft centre in a narrow gap, and so a splitting of that size doesn't show a real distortion. A guest's move off its site may be false too. Orbitals are Kohn–Sham ones at the supercell's one k-point, which misses the band edges, and count from that functional's own valence-band top with no correction for the cell's charge, so they aren't transition levels. The nearest atoms needn't all be bonded.", "host_band_edges_on_r²SCAN's_structure_with_the_mean_potentials_aligned": {"r²SCAN": {"valence_band_top_eV": 0.0, "conduction_band_bottom_eV": 4.98}, "HSE06": {"valence_band_top_eV": -0.7, "conduction_band_bottom_eV": 5.09}}, "host_static_permittivity_in_r²SCAN_principal_values": [6.9, 6.9, 6.9], "r²SCAN": {"moments_and_shares": "within VASP's atomic spheres", "by_charge": {"+1": {"no_atom_moved_in_this_functional": true, "nearest_atoms_Å": {"N": [1.04, 1.66], "B": [1.41, 1.83]}, "largest_move_of_a_host_atom_Å": 0.35, "the_cell's_moment_μB": 0, "highest_filled_orbital": {"eV": -0.22, "percent_on_the_guest": 0}, "lowest_empty_orbital": {"eV": 4.64, "percent_on_the_guest": 4}}, "0": {"nearest_atoms_Å": {"N": [1.05], "B": [1.3, 2.01, 2.0]}, "largest_move_of_a_host_atom_Å": 0.49, "the_cell's_moment_μB": 1, "moment_on_the_guest_μB": 0.06, "highest_filled_orbital": {"eV": 3.33, "percent_on_the_guest": 8}, "lowest_empty_orbital": {"eV": 5.13, "percent_on_the_guest": 7}}, "-1": {"nearest_atoms_Å": {"B": [1.29, 1.54, 1.54, 1.54]}, "largest_move_of_a_host_atom_Å": 0.22, "the_cell's_moment_μB": 0, "highest_filled_orbital": {"eV": 2.22, "percent_on_the_guest": 31}, "lowest_empty_orbital": {"eV": 5.84, "percent_on_the_guest": 0}}}}, "HSE06": {"moments_and_shares": "Hirshfeld's and Voronoi's, in our DFT code", "by_charge": {"+1": {"nearest_atoms_Å": {"N": [1.02, 1.67], "B": [1.41, 1.83]}, "largest_move_of_a_host_atom_Å": 0.35, "the_cell's_moment_μB": 0, "highest_filled_orbital": {"eV": -0.25, "percent_on_the_guest": 0}, "lowest_empty_orbital": {"eV": 5.5, "percent_on_the_guest": 7}}, "0": {"nearest_atoms_Å": {"N": [1.05], "B": [1.3, 2.0, 2.0]}, "largest_move_of_a_host_atom_Å": 0.48, "the_cell's_moment_μB": 1, "moment_on_the_guest_μB": 0.07, "highest_filled_orbital": {"eV": 3.62, "percent_on_the_guest": 15}, "lowest_empty_orbital": {"eV": 5.92, "percent_on_the_guest": 10}}, "-1": {"nearest_atoms_Å": {"B": [1.18, 1.57, 1.57, 1.58]}, "largest_move_of_a_host_atom_Å": 0.36, "the_cell's_moment_μB": 0, "highest_filled_orbital": {"eV": 1.95, "percent_on_the_guest": 29}, "lowest_empty_orbital": {"eV": 6.66, "percent_on_the_guest": 0}}}}, "DD-RSH-CAM": {"moments_and_shares": "Hirshfeld's and Voronoi's, in our DFT code", "by_charge": {"+1": {"nearest_atoms_Å": {"N": [1.0, 1.7], "B": [1.42, 1.82]}, "largest_move_of_a_host_atom_Å": 0.37, "the_cell's_moment_μB": 0, "highest_filled_orbital": {"eV": -0.28, "percent_on_the_guest": 0}, "lowest_empty_orbital": {"eV": 6.31, "percent_on_the_guest": 6}}, "-1": {"nearest_atoms_Å": {"B": [1.17, 1.57, 1.57, 1.58]}, "largest_move_of_a_host_atom_Å": 0.37, "the_cell's_moment_μB": 0, "highest_filled_orbital": {"eV": 1.91, "percent_on_the_guest": 29}, "lowest_empty_orbital": {"eV": 7.44, "percent_on_the_guest": 0}}}}}, "structure": {"host": {"relaxed_in": "r²SCAN", "relaxed_by": "our DFT code", "cell": {"a": 3.61}, "sites": [["B", "4a", 0, 0, 0], ["N", "4c", 0.25, 0.25, 0.25]], "starting_structure": "a measured one from the Crystallography Open Database"}, "defect_in_r²SCAN": {"supercell_vectors_Å": [[-7.219, 0.0, 7.219], [0.0, 7.219, 7.219], [-7.219, 7.219, 0.0]], "the_16_nearest_atoms_from_the_guest_by_charge_Å": {"+1": [["N", 0.75, 0.01, 0.71], ["B", -0.41, -1.27, -0.46], ["N", -1.15, -0.15, -1.19], ["B", -0.23, 0.85, 1.6], ["B", 1.64, 0.84, -0.27], ["N", -1.13, 1.68, 0.63], ["N", 0.67, 1.68, -1.18], ["B", -2.06, 0.78, -0.26], ["B", -0.22, 0.78, -2.1], ["N", -1.15, -1.95, 0.62], ["N", 0.66, -1.95, -1.19], ["B", 1.58, -1.04, 1.54], ["B", -0.23, 2.6, -0.27], ["N", -1.13, -0.11, 2.43], ["N", 2.47, -0.12, -1.17], ["B", -2.04, -1.01, 1.53]], "0": [["N", 0.61, 0.59, 0.61], ["B", -0.75, -0.76, -0.74], ["B", -0.43, 1.38, 1.39], ["B", 1.39, 1.38, -0.43], ["B", 1.39, -0.45, 1.39], ["N", -1.41, 0.41, -1.41], ["N", 0.43, -1.43, -1.41], ["N", -1.41, -1.43, 0.43], ["N", -1.35, 2.22, 0.44], ["N", 0.44, 2.22, -1.35], ["N", -1.35, 0.43, 2.24], ["N", 2.24, 0.43, -1.35], ["B", -0.46, 1.32, -2.26], ["B", -2.27, 1.32, -0.46], ["N", 0.44, -1.37, 2.24], ["N", 2.24, -1.37, 0.44]], "-1": [["B", -0.75, 0.75, -0.75], ["B", -0.85, -0.9, 0.9], ["B", 0.91, 0.86, 0.9], ["B", 0.91, -0.9, -0.86], ["N", -1.86, -0.05, 0.04], ["N", 0.05, 1.86, 0.04], ["N", 0.05, -0.05, -1.86], ["N", 0.03, -0.03, 1.88], ["N", 1.89, -0.02, 0.02], ["N", 0.03, -1.89, 0.02], ["B", -0.87, 2.7, 0.92], ["B", -2.7, 0.87, 0.92], ["B", -2.7, -0.93, -0.87], ["B", -0.87, -0.93, -2.7], ["B", 0.93, 0.87, -2.7], ["B", 0.93, 2.7, -0.87]]}}}, "notes": {"on all the methods": ["Charges from +1 to −1 were calculated, in a supercell of 128 atoms whose images lie 10.2 Å apart. There, at one mean-value k-point, away from Γ, VASP relaxed 42 defect structures with PBEsol, and then, with r²SCAN, the best at each charge that the defect held. A relaxation stops, often at its first step in the second functional, once it is predicted to gain under 4 meV more in the first or 8 meV in the second (16 after its first step), and that gain is counted. One that runs out of steps may have up to 50 meV left. The size correction (after Kumagai and Oba) uses a static permittivity of 6.9. Of the structures in PBEsol, 28 began from random places, at charges of +1, 0 and −1. Where PBEsol left other forms near the best there, the lowest few were relaxed in r²SCAN too. Last, two in PBEsol began from the best structure of a nearby charge. That stage, with its finds carried to nearby charges, lowered the first supercell's own state by 0.19 eV at 0.", "Only the nearest neighbours are listed, so longer bonds may be left out.", "Every value leaves out spin–orbit coupling, which in r²SCAN hardly changes the host's gap.", "The host was relaxed with its symmetry kept. On a coarser k-mesh that both codes took, VASP's gap with the supercell's PAW files differs from our DFT code's in HSE06 by −0.008 eV (−0.1%), and in DD-RSH-CAM by −0.005 eV (−0.1%).", "DD-RSH-CAM's share of exact exchange comes from the electronic permittivity in r²SCAN, and wasn't made self-consistent. Fitted to the screening in the random-phase approximation on r²SCAN's bands, its inverse range is 1.65 Å⁻¹.", "The search can still miss a lower structure. In 91 settled defects of a random sample, twelve further random starting structures at each charge that they held lowered the least energy at some Fermi level by over 0.1 eV in 11, in r²SCAN's first supercell. The median of those falls was 0.4 eV (17% of the gap), and the largest 1.9 eV. Counting unstable charges too, 27 of 424 states fell by over 0.1 eV. This record's values include no such further random structures.", "At a charge of 0, the stage with random starts replaced the search's earlier state, for a gain of under 0.5 eV. That earlier state didn't go on to any larger supercell or hybrid, where it could be the lower. ", "To scale any error here, 0.1 eV is 1.7% of this crystal's gap in HSE06. The tests and other runs of ours that the methods' notes cite mostly used earlier builds of the programs."], "on r²SCAN": ["Aligned by the mean electrostatic potential, HSE06's valence-band top lies 0.70 eV below r²SCAN's, and its conduction-band bottom 0.11 eV above r²SCAN's, whose gap is 4.98 eV with the supercell's settings. Unless it is said below, a deep level stays put while those edges move, so its depth changes by that edge's shift.", "With r²SCAN, VASP also relaxed the states that are stable or nearly so in a larger supercell, of 280 atoms whose images lie 13.0 Å apart, and corrected them likewise. That changed their energies by −0.05 eV at +1, −0.06 eV at 0 and −0.08 eV at −1. The results include those changes, while the structures and the relaxation that follows a capture are the first cell's. Any other charge takes the change of the nearest one that was repeated. Counting from the valence-band top, the first cell alone gave (+1/0) at 3.93 eV; (0/−1) at 4.16 eV.", "At a charge of +1, it has 1 N at 1.04 Å. At a charge of 0, with one unpaired electron and 54% of the atoms' spin on one B, it has 1 N at 1.05 Å. At a charge of −1, it has 4 B at 1.29 to 1.54 Å.", "At a charge of 0 the defect can capture a hole from the valence-band top, which frees 3.92 eV. The atoms then move, by 1.1 amu^½ Å in mass-weighted distance, and give 0.66 eV to phonons, so the emission peaks at 3.26 eV. Of that relaxation, 0.17 eV is the correction for the cell's size, mostly for the ions' polarisation beyond it. The motion and its forces are only those within the cell. Any error in HSE06's gap passes into these energies. So this capture's relaxation probably includes a step from one well to another, which one pair of parabolas doesn't describe, and no phonon energy, Huang–Rhys factor, barrier or width is given. In our tests of an earlier version of this method in GaN, emission peaks were 0.15 to 0.9 eV too low, or 4 to 26% of its gap.", "H₂ is taken as no richer than at 1000 K and 1 bar, and all else is at 0 K.", "The charge 0 is stable by only 0.11 eV, which is within this method's error, so it may not be stable at all. HSE06 often makes so wide a gap too narrow, by a few tenths of an eV or, in the widest, by over 2 eV, so levels may lie further from one edge or both than is given, and one just inside the true gap may be missed. The edges' error also passes into the formation energies of charged states, and of those with a shallow or localised carrier.", "The chemical potentials rest on energies at 0 K in r²SCAN, by our DFT code, of the elements, the host and any competing phases, each relaxed within its symmetry and searched for lower magnetic states in small cells. Those phases were picked from lists of known and predicted crystals by earlier calculations and learned potentials' estimates, so one may have been missed. Unmeasured cells that seem to be only the host with a little of the guest weren't counted."], "on HSE06": ["Our DFT code then relaxed the perfect cell and three of the defect's structures in HSE06, on the same lattice. The perfect cell's atoms hardly moved. The valence-band top is the perfect cell's highest level, moved by HSE06's step from its k-point to the true top, and the gap of 5.8 eV is HSE06's by our DFT code.", "At each structure's end our DFT code searched for a lower electronic state, with the net spin free. The atoms were held in that search, so it can miss a state that is lower only once they have moved. For the states that count it found none more than 0.03 eV lower.", "With r²SCAN, VASP also relaxed the states that are stable or nearly so in a larger supercell, of 280 atoms whose images lie 13.0 Å apart, and corrected them likewise. That changed their energies by −0.05 eV at +1, −0.06 eV at 0 and −0.08 eV at −1. HSE06 wasn't run in that cell, and its energies at those charges are given the same changes. Any other charge takes the change of the nearest one that was repeated.", "As the Fermi level rises through the gap, the defect's charge goes from +1 to 0, then −1. (+1/0) lies 3.92 eV above the valence-band top and 1.87 eV below the conduction-band bottom. (0/−1) lies 3.93 eV above the valence-band top and 1.86 eV below the conduction-band bottom.", "Counting from the valence-band top, the study from r²SCAN's energies, in the same gap, has (+1/0) at 3.92 eV; (0/−1) at 4.14 eV.", "At a charge of +1, it has 1 N at 1.02 Å. At a charge of 0, with one unpaired electron and 49% of the atoms' spin on one B and one N, it has 1 N at 1.05 Å. At a charge of −1, it has 1 B at 1.18 Å.", "The defect's own relaxation in HSE06 gained 0.01 eV at +1, 0.00 eV at 0 and 0.09 eV at −1.", "From H₂ gas at 1000 K and 1 bar, whatever else that would form, H⁺ costs 2.04 eV with the Fermi level at the valence-band top.", "At a charge of 0 the defect can capture a hole from the valence-band top, which frees 3.92 eV. The atoms then move, by 1.1 amu^½ Å in mass-weighted distance, and give 0.71 eV to phonons, so the emission peaks at 3.21 eV. Of that relaxation, 0.17 eV is the correction for the cell's size, mostly for the ions' polarisation beyond it. The motion and its forces are only those within the cell. Any error in HSE06's gap passes into these energies. So this capture's relaxation probably includes a step from one well to another, which one pair of parabolas doesn't describe, and no phonon energy, Huang–Rhys factor, barrier or width is given. This hybrid's light, as it's calculated here, wasn't checked against measurement.", "The charge 0 is stable by only 0.01 eV, which is within this method's error, so it may not be stable at all. HSE06 often makes so wide a gap too narrow, by a few tenths of an eV or, in the widest, by over 2 eV, so levels may lie further from one edge or both than is given, and one just inside the true gap may be missed."], "on DD-RSH-CAM": ["Our DFT code then relaxed the perfect cell and three of the defect's structures in DD-RSH-CAM, on the same lattice. The perfect cell's atoms hardly moved. The valence-band top is the perfect cell's highest level, moved by DD-RSH-CAM's step from its k-point to the true top, and the gap of 6.5 eV is DD-RSH-CAM's by our DFT code. DD-RSH-CAM's share of exact exchange falls from 100% at short range to 22% at long range, which is the inverse of the crystal's electronic permittivity, and is half way between at 0.3 Å.", "At each structure's end our DFT code searched for a lower electronic state, with the net spin free. The atoms were held in that search, so it can miss a state that is lower only once they have moved. For the states that count it found none more than 0.03 eV lower.", "With r²SCAN, VASP also relaxed the states that are stable or nearly so in a larger supercell, of 280 atoms whose images lie 13.0 Å apart, and corrected them likewise. That changed their energies by −0.05 eV at +1, −0.06 eV at 0 and −0.08 eV at −1. DD-RSH-CAM wasn't run in that cell, and its energies at those charges are given the same changes. Any other charge takes the change of the nearest one that was repeated.", "As the Fermi level rises through the gap, the defect's charge goes from +1 to −1. (+1/−1) lies 4.44 eV above the valence-band top and 2.10 eV below the conduction-band bottom. It takes more than one electron at once, but there the charge 0 lies 0.00 eV higher, so near that a negative U isn't shown.", "Counting from the valence-band top, the study from r²SCAN's energies, in HSE06's gap of 5.8 eV, has (+1/0) at 3.92 eV; (0/−1) at 4.14 eV. That puts (+1/0) 1.87 eV and (0/−1) 1.65 eV below HSE06's conduction-band bottom.", "At a charge of +1, it has 1 N at 1.00 Å. At a charge of −1, it has 1 B at 1.17 Å.", "The defect's own relaxation in DD-RSH-CAM gained 0.03 eV at +1, 0.01 eV at 0 and 0.10 eV at −1.", "From H₂ gas at 1000 K and 1 bar, whatever else that would form, H⁺ costs 1.50 eV with the Fermi level at the valence-band top.", "The following capture's numbers are only for information, and aren't settled, since one of its two states isn't counted as stable. At a charge of −1 the defect can capture a hole from the valence-band top, which frees 4.44 eV. Of that relaxation, 0.17 eV is the correction for the cell's size, mostly for the ions' polarisation beyond it. The motion and its forces are only those within the cell. An atom moves by 1.5 Å or more, even to the nearest copy of the final structure. By the forces that set off that motion, the phonons' mean energy is 109 meV, and so the Huang–Rhys factor is 18. That makes the band 1.10 eV wide at half its height in the cold, and 1.11 eV at 300 K. The two states' parabolas cross 0.75 eV up, which is the classical barrier to capture without light. Any error in DD-RSH-CAM's gap passes into these energies. The two charges' structures weren't found in matching places and orientations, and copies that are alike in the crystal can differ in energy in this supercell at its one k-point. So the final state was relaxed again from its copy nearest the initial structure, and ended 0.05 eV higher. The relaxation above is to the state as first found, and is unsure by at least that difference, which is 3% of it. This capture is at the level (0/−1), 4.44 eV above the valence-band top and 2.11 eV below the conduction-band bottom. That isn't among the levels above, since the state at a charge of 0 misses being stable by 0.00 eV where it comes nearest. In that state, with one unpaired electron and 49% of the atoms' spin on one B and one N, it has 1 N at 1.04 Å."]}, "run_times": ["HSE06 single point, with a search for lower states, in our DFT code, 2 runs (128 to 129 atoms): 161 to 215 s each on 8 vCPUs (AMD EPYC, Intel Xeon).", "HSE06 relaxation, with a search for lower states, in our DFT code, 4 runs (128 to 129 atoms): 81 to 764 s each on 8 vCPUs (AMD EPYC, Intel Xeon).", "HSE06 band edges of the host in our DFT code (2 atoms): 5 s on 16 vCPUs (AMD EPYC).", "DD-RSH-CAM single point, with a search for lower states, in our DFT code, 2 runs (128 to 129 atoms): 271 to 375 s each on 8 vCPUs (AMD EPYC, Intel Xeon).", "DD-RSH-CAM relaxation, with a search for lower states, in our DFT code, 5 runs (128 to 129 atoms): 178 to 1,881 s each on 8 vCPUs (AMD EPYC, Intel Xeon).", "DD-RSH-CAM band edges of the host in our DFT code (2 atoms): 8 s on 16 vCPUs (AMD EPYC).", "HSE06 single point of a reference in our DFT code (2 atoms): 5 s on 8 vCPUs (AMD EPYC).", "DD-RSH-CAM single point of a reference in our DFT code (2 atoms): 9 s on 8 vCPUs (Intel Xeon).", "r²SCAN single point, with a search for lower states, in our DFT code, 4 runs (128 to 129 atoms): 38 to 231 s each on 8 vCPUs (AMD EPYC, Intel Xeon).", "r²SCAN single point of a reference in our DFT code (2 atoms): 4 s on 8 vCPUs (AMD EPYC).", "G₀W₀ of the host in our DFT code (2 atoms): 7 s on 16 vCPUs (AMD EPYC).", "G₀W₀ of a doped supercell in our DFT code, 2 runs (129 atoms): 82 to 106 s each on 16 vCPUs (Intel Xeon)."]}